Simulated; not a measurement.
{"material": "amorphous SiO₂/largely crystalline HfO₂ with an oxide layer of 50% Ac and 50% Tl, at 3.6×10¹⁴ cations/cm²", "family": "thinner and thicker dipole layers between amorphous silica and largely crystalline hafnia", "design": {"dopant": "Ac", "codopant": "Tl", "share": 50, "cations": 4}, "added_cations_1e14_per_cm2": {"Ac": 1.81, "Tl": 1.81}, "method": "Learned potentials made this structure. NEP89 quenched the two films, and PET-MAD relaxed them, and then, with every mass set to 25 u, melted the middle of the stack at 5000 K, held it at 3200 K for 4.5 ps, cooled it to 1400 K in 9 ps and then to 100 K, and relaxed it. r²SCAN at 500 eV (PAW, Γ point, dipole correction) then relaxed it for up to 12 steps, towards 0.12 eV/Å. Atoms tagged 0 stayed where the potentials put them, and those tagged 2 moved as one body. The undoped stacks' and crystalline oxides' values were calculated beforehand in the DFT code, with the same PAW files. A threshold shift is the vacuum step of a blank, which is the same stack with a layer of HfO₂, less this stack's. The blank's layer has as many cations as this one. What HSE06 adds to the blank is taken from a blank with eight. No cell was tested for whether bonds still join the silica to the hafnia.", "check_against_measurements": "At this dose the method failed its check. With La, Al and Y, mean shifts from the blank were 0.165 V off, where predicting no shift gives 0.166, though the three came out in the measured order. From the stack with no layer, which wasn't the check's zero, they were 0.05 V off. The measured values were interpolated or scaled from other doses, and the other elements and quantities are unchecked at this one. No measured shift was compared for Ac. No measured shift was compared for Tl.", "limits": "There is no silicon channel, gate metal or fixed charge, and the layer was put at the interface by hand. The potentials have no explicit long-range electrostatics. PET-MAD's energies favour large dipoles more than r²SCAN's do, so it probably exaggerates differences between layers. The slab's free faces can set its gap. The melt's height is fixed by an assumed volume for each oxide, which the added thickness mostly repeats.", "note": "This is one small glass. Its step scatters from glass to glass by 0.6 to 1.2 V, depending on the layer, so only the mean of many is a prediction. A state's shares are as the DFT code divides it among the atoms, and another division would give other shares.", "zero_of_the_shifts": "The blank only adds HfO₂ to HfO₂, which should shift nothing, yet its vacuum step lies 0.21 ± 0.05 V from that of the stack with no layer, for an unknown cause. So the zero of these shifts is unsure by about that much, and those from the blank were mostly more negative than the measured ones.", "threshold_shift_of_all_cells_V": {"mean": -0.551, "standard_error": 0.073, "cells": 127, "mean_from_the_stack_with_no_layer": -0.332}, "r2SCAN": {"vacuum_step_hafnia_less_silica_eV": -0.7, "slab_gap_eV": 4.106, "highest_filled_state_shares": {"O": 0.94, "Si": 0.01, "Hf": 0.04, "Ac": 0.01, "Tl": 0.0}, "lowest_empty_state_shares": {"O": 0.44, "Si": 0.02, "Hf": 0.18, "Ac": 0.03, "Tl": 0.33}, "threshold_shift_V": -0.913, "largest_force_left_eV_per_angstrom": 0.7, "dopants": {"Ac": {"effective_coordination_number": 4.88, "oxygen_bond_angstrom": 2.493, "share_of_its_oxygens_on_Si": 0.4, "share_of_its_oxygens_on_Hf": 0.7}, "Tl": {"effective_coordination_number": 6.23, "oxygen_bond_angstrom": 2.909, "share_of_its_oxygens_on_Si": 0.69, "share_of_its_oxygens_on_Hf": 0.46}}, "Si_O_Si_bridges": 44, "oxygens_on_one_Si": 8, "O_O_bonds": 0}, "structure_from_the_learned_potentials": {"cell_angstrom": [10.5, 10.5, 28.0], "elements": "O O O O O O Si O O O O Si O Si O O O O O O Si Si O O O Si O O Si Si O O Si O O O Si Si O O O Si O Si O Si O O O O O Si Si Si O O Si Si O Si O Si O Si O O O Si O O O Si O Hf Hf O O Hf O Hf Hf O O Hf O O Hf O O O O O Hf Hf Hf O O O O O O Hf O Hf O O O Hf O Hf O Hf Hf Hf O O Hf O O O O O O Hf O O O O O O O O Hf O O O Hf Hf O O Hf Hf O O Ac O Tl Tl Ac O O O", "tags": "01110010100100101010101110010100001011001011010001100111001001001101110112221122112222222111111122212222122211122111112121111222112112212122211111111111", "positions_angstrom": [[5.513, 0.102, 5.631], [9.461, 0.706, 9.874], [10.386, 6.886, 12.018], [6.028, 6.887, 10.481], [1.048, 9.253, 6.394], [4.401, 6.578, 8.519], [4.347, 3.517, 9.759], [0.268, 1.223, 5.59], [8.22, 0.652, 12.202], [9.171, 1.807, 7.576], [7.974, 6.078, 5.461], [8.416, 1.04, 13.788], [6.774, 4.021, 6.44], [9.333, 6.546, 8.203], [8.784, 8.894, 10.934], [2.059, 8.61, 8.708], [1.67, 9.865, 10.97], [5.366, 3.629, 8.521], [9.252, 6.548, 9.798], [2.837, 3.448, 9.081], [5.081, 7.703, 9.469], [8.251, 4.642, 6.24], [4.016, 4.499, 11.091], [7.904, 6.703, 12.165], [9.076, 10.256, 14.621], [6.03, 10.327, 8.645], [4.247, 4.987, 6.477], [6.802, 0.044, 10.075], [10.263, 1.562, 8.728], [2.433, 8.616, 10.268], [8.074, 7.434, 7.648], [4.642, 2.486, 6.222], [9.298, 1.867, 5.956], [9.106, 3.44, 5.518], [1.339, 0.714, 13.294], [2.879, 0.58, 6.13], [5.424, 1.737, 14.508], [1.358, 6.108, 11.916], [4.71, 0.629, 8.104], [7.489, 8.835, 5.535], [7.042, 1.768, 14.25], [4.408, 0.924, 6.514], [2.169, 7.203, 11.021], [2.191, 0.654, 11.913], [7.22, 0.104, 7.591], [5.101, 3.631, 12.032], [5.75, 8.758, 8.408], [9.016, 5.047, 7.629], [2.831, 7.26, 6.574], [1.965, 2.099, 11.171], [3.686, 0.247, 12.219], [1.318, 0.357, 6.51], [1.547, 7.996, 7.3], [1.613, 3.351, 10.201], [1.804, 5.888, 13.426], [1.208, 4.712, 11.016], [7.268, 7.373, 6.215], [4.265, 6.544, 6.897], [5.392, 7.258, 13.055], [5.257, 3.793, 6.909], [1.049, 0.831, 8.047], [6.286, 6.441, 12.047], [5.643, 7.14, 6.255], [7.098, 10.354, 5.979], [5.274, 2.566, 10.772], [4.067, 8.652, 10.335], [0.276, 7.023, 7.583], [8.304, 10.446, 10.742], [6.25, 4.776, 12.273], [0.247, 2.952, 9.411], [8.124, 0.929, 5.318], [9.053, 7.323, 11.209], [2.158, 10.103, 18.947], [0.484, 1.972, 22.252], [0.484, 7.226, 22.25], [5.737, 3.125, 22.673], [5.698, 7.357, 18.81], [9.148, 8.797, 17.455], [9.238, 8.376, 22.675], [9.235, 9.811, 21.146], [9.257, 3.572, 17.346], [9.222, 7.34, 18.851], [2.229, 8.374, 22.676], [7.484, 7.228, 22.255], [7.484, 0.722, 20.665], [3.983, 0.722, 20.663], [2.234, 4.56, 21.153], [5.735, 8.376, 22.682], [9.235, 5.934, 22.623], [4.049, 10.142, 17.126], [4.916, 2.533, 15.864], [2.233, 4.875, 18.894], [5.936, 3.64, 17.276], [0.563, 1.032, 18.489], [7.507, 0.991, 18.535], [9.628, 2.091, 14.024], [7.488, 3.448, 20.858], [3.984, 5.973, 20.668], [0.487, 5.965, 20.67], [1.903, 9.491, 15.275], [0.486, 3.439, 20.861], [3.984, 7.224, 22.254], [5.731, 0.684, 22.62], [2.233, 9.809, 21.145], [5.627, 2.11, 18.595], [0.484, 8.689, 20.852], [2.237, 5.932, 22.625], [5.736, 4.565, 21.149], [7.588, 4.875, 16.992], [5.734, 8.822, 17.435], [4.268, 4.891, 16.979], [5.734, 9.813, 21.151], [9.238, 4.563, 21.152], [7.484, 6.226, 18.551], [5.828, 4.817, 19.008], [9.246, 4.799, 18.992], [3.982, 0.915, 18.608], [5.757, 10.082, 19.053], [2.232, 3.121, 22.681], [7.459, 7.645, 17.005], [3.985, 3.447, 20.864], [4.004, 7.689, 16.852], [2.384, 2.06, 18.149], [3.952, 6.202, 18.508], [7.437, 10.101, 17.119], [9.233, 0.682, 22.619], [3.985, 8.696, 20.866], [0.484, 0.715, 20.667], [5.04, 0.197, 14.571], [9.374, 2.127, 18.776], [7.483, 5.974, 20.671], [0.313, 2.19, 16.501], [2.262, 8.862, 17.182], [9.235, 3.124, 22.678], [5.732, 5.934, 22.623], [0.31, 4.924, 16.887], [7.485, 1.978, 22.248], [0.537, 6.213, 18.521], [7.483, 8.696, 20.864], [2.233, 0.679, 22.617], [3.983, 1.974, 22.249], [0.368, 0.566, 15.025], [9.197, 10.087, 19.029], [2.259, 7.368, 18.677], [2.333, 3.712, 16.355], [4.783, 2.802, 13.374], [10.162, 6.576, 14.676], [9.066, 3.665, 11.956], [3.823, 8.967, 13.683], [0.417, 7.706, 17.011], [7.605, 2.392, 17.026], [0.233, 10.217, 17.016]]}, "structure_after_r2SCAN": {"cell_angstrom": [10.5, 10.5, 28.0], "elements": "O O O O O O Si O O O O Si O Si O O O O O O Si Si O O O Si O O Si Si O O Si O O O Si Si O O O Si O Si O Si O O O O O Si Si Si O O Si Si O Si O Si O Si O O O Si O O O Si O Hf Hf O O Hf O Hf Hf O O Hf O O Hf O O O O O Hf Hf Hf O O O O O O Hf O Hf O O O Hf O Hf O Hf Hf Hf O O Hf O O O O O O Hf O O O O O O O O Hf O O O Hf Hf O O Hf Hf O O Ac O Tl Tl Ac O O O", "tags": "01110010100100101010101110010100001011001011010001100111001001001101110112221122112222222111111122212222122211122111112121111222112112212122211111111111", "positions_angstrom": [[5.513, 0.102, 5.631], [9.471, 0.664, 9.86], [10.413, 6.845, 12.058], [6.034, 6.84, 10.459], [1.048, 9.253, 6.394], [4.401, 6.578, 8.519], [4.333, 3.527, 9.752], [0.268, 1.223, 5.59], [8.143, 0.558, 12.189], [9.171, 1.807, 7.576], [7.974, 6.078, 5.461], [8.281, 1.258, 13.668], [6.774, 4.021, 6.44], [9.333, 6.546, 8.203], [8.795, 8.857, 10.948], [2.059, 8.61, 8.708], [1.742, 9.804, 11.029], [5.366, 3.629, 8.521], [9.328, 6.54, 9.793], [2.837, 3.448, 9.081], [5.096, 7.692, 9.471], [8.251, 4.642, 6.24], [3.995, 4.531, 11.062], [7.929, 6.592, 12.084], [9.034, 10.682, 14.728], [6.03, 10.327, 8.645], [4.247, 4.987, 6.477], [6.806, 0.019, 10.065], [10.263, 1.562, 8.728], [2.441, 8.554, 10.277], [8.074, 7.434, 7.648], [4.642, 2.486, 6.222], [9.298, 1.867, 5.956], [9.106, 3.44, 5.518], [1.083, 1.118, 12.926], [2.879, 0.58, 6.13], [5.348, 1.894, 14.552], [1.368, 6.052, 11.91], [4.71, 0.629, 8.104], [7.489, 8.835, 5.535], [6.904, 2.028, 14.004], [4.408, 0.924, 6.514], [2.158, 7.104, 10.95], [2.208, 0.675, 11.874], [7.22, 0.104, 7.591], [5.018, 3.644, 12.046], [5.75, 8.758, 8.408], [9.016, 5.047, 7.629], [2.831, 7.26, 6.574], [2.199, 2.001, 10.922], [3.644, 0.328, 12.426], [1.318, 0.357, 6.51], [1.547, 7.996, 7.3], [1.637, 3.304, 10.192], [1.917, 5.754, 13.369], [1.188, 4.617, 11.073], [7.268, 7.373, 6.215], [4.265, 6.544, 6.897], [5.468, 7.274, 13.05], [5.257, 3.793, 6.909], [1.049, 0.831, 8.047], [6.29, 6.404, 12.029], [5.643, 7.14, 6.255], [7.098, 10.354, 5.979], [5.263, 2.595, 10.785], [4.073, 8.613, 10.352], [0.276, 7.023, 7.583], [8.308, 10.406, 10.728], [6.189, 4.752, 12.328], [0.24, 2.932, 9.44], [8.124, 0.929, 5.318], [9.098, 7.286, 11.21], [2.047, 11.087, 18.609], [0.385, 2.952, 21.816], [0.386, 8.207, 21.815], [5.638, 4.106, 22.238], [5.559, 8.298, 18.266], [9.031, 9.738, 16.995], [9.14, 9.357, 22.239], [9.137, 10.792, 20.711], [9.158, 4.466, 16.969], [9.071, 8.279, 18.406], [2.131, 9.355, 22.241], [7.385, 8.209, 21.82], [7.385, 1.703, 20.23], [3.885, 1.703, 20.228], [2.136, 5.541, 20.718], [5.636, 9.356, 22.247], [9.136, 6.915, 22.188], [3.831, 10.931, 16.906], [4.894, 2.829, 15.845], [2.13, 5.818, 18.483], [5.829, 4.497, 16.915], [0.538, 2.004, 18.104], [7.421, 1.919, 18.14], [9.434, 2.388, 13.605], [7.389, 4.429, 20.423], [3.886, 6.954, 20.233], [0.389, 6.946, 20.235], [1.849, 10.208, 14.941], [0.387, 4.42, 20.426], [3.885, 8.205, 21.819], [5.633, 1.665, 22.185], [2.135, 10.79, 20.71], [5.602, 3.111, 18.353], [0.386, 9.67, 20.416], [2.138, 6.913, 22.189], [5.637, 5.546, 20.714], [7.477, 5.774, 16.594], [5.613, 9.843, 16.906], [4.169, 5.643, 16.484], [5.635, 10.794, 20.715], [9.14, 5.544, 20.717], [7.34, 7.2, 18.095], [5.688, 5.782, 18.558], [9.158, 5.743, 18.567], [3.919, 1.916, 18.165], [5.681, 11.062, 18.592], [2.134, 4.102, 22.246], [7.368, 8.561, 16.501], [3.886, 4.428, 20.429], [3.85, 8.479, 16.334], [2.284, 3.019, 17.755], [3.85, 7.05, 18.017], [7.325, 11.04, 16.715], [9.135, 1.662, 22.183], [3.887, 9.677, 20.43], [0.385, 1.696, 20.231], [5.227, 0.269, 14.808], [9.308, 3.069, 18.364], [7.385, 6.955, 20.235], [0.213, 2.991, 16.016], [2.115, 9.744, 16.896], [9.136, 4.104, 22.243], [5.634, 6.914, 22.188], [0.175, 5.78, 16.438], [7.386, 2.959, 21.812], [0.417, 7.098, 18.082], [7.385, 9.677, 20.428], [2.134, 1.66, 22.182], [3.885, 2.955, 21.814], [0.322, 1.205, 14.746], [9.072, 11.036, 18.594], [2.166, 8.262, 18.282], [2.161, 4.602, 15.684], [4.561, 2.831, 13.362], [9.26, 7.385, 14.629], [8.783, 3.719, 11.559], [3.832, 8.945, 13.764], [0.26, 8.544, 16.59], [7.512, 3.292, 16.594], [0.269, 11.051, 16.742]]}, "run_times": ["melt and quench of 2 cells with the learned potential PET-MAD, 64 runs (152 atoms): 2,760 to 8,044 s each on 4 vCPUs (AMD EPYC).", "r²SCAN relaxation, 127 runs (152 atoms): 263 to 1,882 s each on 16 vCPUs (AMD EPYC, Intel Xeon).", "HSE06 single point, 4 runs (152 atoms): 665 to 1,235 s each on 16 vCPUs (AMD EPYC, Intel Xeon)."]}